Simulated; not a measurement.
{"formula": "GeVO4", "space_group": "I4_1md", "property": "electric field gradients and quadrupole couplings", "method": {"name": "r²SCAN+U (U = 1 eV on V)", "program": "dft", "known_error": "In our tests on 74 crystals, none a known magnet or with a U, 83 quadrupole couplings lay typically 10% from the measured ones, but small ones can be far off, and in four salts with nearly degenerate d orbitals Fe's Mössbauer splittings were mostly 1.6 to 3 times too large."}, "notes": ["The gradients are for atoms at rest. Vzz is the tensor's principal value of largest size. A coupling is the size of eQVzz/h, for the isotope's tabulated quadrupole moment Q (Stone, IAEA, INDC(NDS)-0833, 2021). A site's number counts its element's sites in the structure's order.", "The gradients are those of the magnetic state, whose order, uneven filling of the orbitals or slight distortion can give a site a gradient or an asymmetry that the structure's symmetry forbids. Where it makes a site's atoms differ, the largest is given. An NQR line leaves out the hyperfine field of that order, which would split it.", "The remaining notes are on the crystal's structure and ground state.", "r²SCAN+U can choose the wrong magnetic order, or give one to a crystal that really has none.", "A U can give moments to a compound with one d electron that really has none, as it does the metal SrVO₃, and VO₂, whose ions really pair."], "caution": "The crystal's structure or ground state is in some doubt; see the notes after the results.", "values": {"sites": {"Ge": {"Vzz_1e21_V_per_m2": -2.18, "asymmetry": 0.55, "isotope": "73Ge", "quadrupole_coupling_size_MHz": 10.3, "highest_NQR_line_MHz": 1.68}, "V": {"Vzz_1e21_V_per_m2": 5.37, "asymmetry": 0.41, "Vzz_axis": "at right angles to c (towards a neighbouring O)", "isotope": "51V", "quadrupole_coupling_size_MHz": 6.75, "highest_NQR_line_MHz": 1.42}, "O1": {"Vzz_1e21_V_per_m2": -8.5, "asymmetry": 0.65, "isotope": "17O", "quadrupole_coupling_size_MHz": 5.26, "highest_NQR_line_MHz": 1.47}, "O2": {"Vzz_1e21_V_per_m2": -5.94, "asymmetry": 0.72, "isotope": "17O", "quadrupole_coupling_size_MHz": 3.68, "highest_NQR_line_MHz": 1.02}}}, "structure": {"cell": {"a": 6.237, "c": 5.897}, "sites": [["Ge", "4a", 0, 0, 0], ["V", "4a", 0, 0, 0.4977], ["O", "8b", 0, 0.1944, 0.2452], ["O", "8b", 0, 0.1993, 0.7611]], "relaxed_in": "r²SCAN+U (U = 1 eV on V)", "starting_structure": "a calculated one from the Alexandria database"}, "ground_state": {"method": "r²SCAN+U", "program": "dft", "energy_above_hull_meV_per_atom": 0, "magnetic_order": "antiferromagnetic"}, "notes_on_the_results": {"notes": ["By Löwdin's projections, V's d orbitals hold 3.10 electrons, and dxy + dx²−y² − (dxz + dyz)/2 − dz² is +0.55, with z along the axis of Vzz. These counts move charge from anions to cations, so they compare only between sites with like neighbours, and to about 0.03 electron. A positive imbalance makes Vzz more positive, but uneven p orbitals, which aren't counted, often outweigh it.", "The remaining notes are on the crystal's structure and ground state.", "The electrons with a U may settle in several states, and this is the lowest that a search found in this cell."]}, "run_times": {"this_property": ["r²SCAN+U single point with electric field gradients (24 atoms, 180 k-points, spin-polarised): 33 s on 16 vCPUs (AMD EPYC).", "r²SCAN+U single point (24 atoms, 180 k-points, spin-polarised): 31 s on 16 vCPUs (AMD EPYC).", "Together these used 17 vCPU-minutes."]}}